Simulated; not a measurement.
{"formula": "K2Mn3S4", "space_group": "P2/c", "property": "effective masses", "method": {"name": "r²SCAN without spin–orbit coupling or phonons, as the bare bands' conductivity masses, averaged over each edge's carriers at 300 K", "program": "The DFT code and BoltzTraP2 26.3.1", "known_error": "We have no test on magnets or on bands as narrow as its electrons' and holes', whose masses depend strongly on the functional, and whose real carriers often hop as small polarons."}, "notes": ["A carrier's mass is the harmonic mean over directions.", "The distance to the next band is the least at one k-point, among the states within 0.1 eV of the edge.", "The moments are held in their order, which a real crystal may have lost at 300 K. Another order, even of nearly the same energy, can halve or double a heavy mass.", "Coordinates of k are in the reciprocal axes of the conventional cell.", "The remaining notes are on the crystal's structure and ground state.", "r²SCAN can choose the wrong magnetic order, or give one to a crystal that really has none."], "caution": "The crystal's structure or ground state is in some doubt; see the notes after the results.", "values": {"electron_mass_mₑ": 5.8, "electron_masses_by_direction_mₑ": {"along b": 2.9, "at 6° from a": 7.4, "at 6° from the normal to the ab plane": 24}, "electron_density_of_states_mass_mₑ": 6.5, "effective_density_of_conduction_states_at_300_K_per_cm3": 4.2e+20, "conduction_bottom_at": "Γ", "distance_to_the_next_conduction_band_of_its_spin_eV": 0.01, "hole_mass_mₑ": 3.2, "hole_masses_by_direction_mₑ": {"along b": 1.4, "at 4° from c": 5.4, "at 4° from the normal to the bc plane": 39}, "hole_density_of_states_mass_mₑ": 3.9, "effective_density_of_valence_states_at_300_K_per_cm3": 1.9e+20, "valence_top_at": "zone-boundary point k = (0.5, 0.5, 0)", "distance_to_the_next_valence_band_of_its_spin_eV": 0.2}, "structure": {"cell": {"a": 7.211, "b": 5.718, "c": 11.077, "beta": 112.48}, "sites": [["K", "2a", 0, 0, 0], ["K", "2e", 0, 0.4872, 0.25], ["Mn", "2f", 0.5, 0.7504, 0.25], ["Mn", "4g", 0.4994, 0.2499, 0.0134], ["S", "4g", 0.291, 0.0236, 0.8307], ["S", "4g", 0.2912, 0.4756, 0.5653]], "relaxed_in": "r²SCAN", "starting_structure": "a calculated one from the Materials Project"}, "ground_state": {"method": "r²SCAN", "program": "dft", "energy_above_hull_meV_per_atom": 0, "magnetic_order": "antiferromagnetic"}, "notes_on_the_results": {"notes": ["The remaining notes are on the crystal's structure and ground state.", "Without a U, the gap in r²SCAN of a compound with moments on an open d shell can be several times too narrow."]}, "run_times": {"this_property": ["r²SCAN single point with band energies, 6 runs (18 atoms, 96 k-points, spin-polarised): from 32 s (bands at 1 k-point) to 2.1 min (bands at 320 k-points) on 16 vCPUs (AMD EPYC), summing to 8.6 min.", "BoltzTraP2, band interpolation and Boltzmann transport (18 atoms, 16 bands, 533 irreducible k-points): 9 s on 4 vCPUs (AMD EPYC).", "Together these used 2.3 vCPU-hours."]}}